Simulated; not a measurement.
{"formula": "NbSe3", "space_group": "P2_1/m", "property": "the elastic constants, and the bulk, shear and Young's moduli", "method": {"name": "small strains, starting from the crystal as relaxed in optB86b-vdW", "program": "VASP 6.6.1", "run_in": "optB86b-vdW", "as_run": ["VASP strained the relaxed crystal, in optB86b-vdW."], "by_quantity": ["bulk modulus: optB86b-vdW, Hill's mean"], "in_general": "The cell is strained slightly along each independent direction, its atoms are relaxed, and the elastic constants are read from the stresses, in the ground state's own method and magnetic order. The moduli are Hill's means for a dense polycrystal at 0 K. They say how a perfect crystal gives at first, and nothing of when it yields or breaks. Our DFT code, VASP or ABINIT gives the forces and stresses, and our own scripts fit the constants to them. Outside our DFT code they also relax the atoms, and they correct VASP's stress for its cutoff."}, "notes": ["VASP strained the relaxed crystal, in optB86b-vdW."], "caution": "Some of these results are doubtful; see the notes after them.", "values": {"bulk_modulus_in_GPa": 45, "shear_modulus_in_GPa": 26, "Young's_modulus_in_GPa": 65}, "structure": {"cell": {"a": 10.071, "b": 3.483, "c": 15.577, "beta": 108.19}, "sites": [["Nb", "2e", 0.0374, 0.25, 0.3824], ["Nb", "2e", 0.3314, 0.25, 0.0379], ["Nb", "2e", 0.3888, 0.25, 0.7077], ["Se", "2e", 0.1243, 0.25, 0.5676], ["Se", "2e", 0.4032, 0.25, 0.2235], ["Se", "2e", 0.4619, 0.25, 0.9056], ["Se", "2e", 0.5777, 0.25, 0.4116], ["Se", "2e", 0.751, 0.25, 0.584], ["Se", "2e", 0.7802, 0.25, 0.2512], ["Se", "2e", 0.83, 0.25, 0.0781], ["Se", "2e", 0.8417, 0.25, 0.9247], ["Se", "2e", 0.934, 0.25, 0.7385]], "relaxed_in": "optB86b-vdW", "starting_structure": "a measured one from the Crystallography Open Database"}, "notes_on_the_results": {"notes": ["Elastic constants in GPa (atoms relaxed under strains of about 2%, x along a and y in the plane of a and b): C₁₁ = 55.3, C₁₂ = 19.1, C₁₃ = 28.3, C₂₂ = 148, C₂₃ = 24.0, C₃₃ = 97.2, C₄₄ = 32.0, C₅₅ = 24.0, C₆₆ = 18.2, C₁₅ = 1.9, C₂₅ = 4.5, C₃₅ = 17.6, C₄₆ = 12.3.", "A polycrystal, by Hill's mean: bulk modulus 45.3 GPa, shear modulus 25.7 GPa, Young's modulus 64.8 GPa, Poisson's ratio 0.26. The crystal is so anisotropic that the mean is only a rough guide, since Reuss's and Voigt's bounds put the shear modulus between 21.2 and 30.1 GPa.", "A strain moves atoms by up to 0.13 Å, so a constant may depend on the strain's size."]}, "run_times": {"this_calculation": ["The learned potential PET-OMat, finite-difference Hessian to precondition DFT's relaxation, 9 runs (24 atoms): 12 to 16 s each on 4 vCPUs (AMD EPYC), summing to 2.1 min.", "VASP, optB86b-vdW relaxation in a fixed cell for the elastic constants, 9 runs (24 atoms, 408 k-points): from 30 min (4 steps) to 2.9 h (5 steps) on 32 vCPUs, summing to 11 h.", "VASP, optB86b-vdW single point for the elastic constants (24 atoms, 408 k-points): 26 min on 32 vCPUs (AMD EPYC).", "Together these used 381 vCPU-hours."]}}